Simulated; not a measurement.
{"subject": "Diffusion of one Rh adatom on Rh(111) with Zr in a quarter of its top layer", "series": ["Rh adatoms on Rh(111), with a solute in a quarter of its top layer, in which the solute changes"], "substrate": "The cell has Rh₆₀Zr₄ and one adatom, in 10.69 × 10.69 Å at 60°, and is 22.1 Å high. It was cut from the fcc crystal (a = 3.780 Å in PBEsol), with close-packed rows along x, and its lowest 32 atoms are held. The added element's arrangement is a chosen model, p(2×2), and wasn't compared with others, such as mixed, clustered or misfitted ones. The clean slab was relaxed in each semilocal method, also from one random shake, which found nothing lower by over 0.02 eV. No other reconstruction was tried, whatever the real face does.", "method": {"PBEsol": "Plane-wave PAW in the DFT code, with a cutoff of 420 eV (the middle of a smooth one), 3 × 3 k-points centred on Γ, Gaussian smearing of 0.15 eV extrapolated to zero, and a dipole correction. Sites and saddles were run without spin, unless a test of each found a lower magnetic state. Each site and saddle is converged to 0.03 eV/Å on DFT's own forces, and each saddle's DFT curvature along its path is negative or nearly zero, unless a doubt says otherwise. Forces had an SCF tolerance of 1e-6 eV an atom, which is looser than the default. Each energy had the default, and the program's search for lower electronic states. In a magnetic slab that search keeps the order of the slab's moments.", "r²SCAN+rVV10": "Converged in the same way at its own lattice constant (+0.2%), with a cutoff of 450 eV. Its points began at PBEsol's, and it had no search of its own for other sites or paths.", "RPBE": "Converged in the same way at its own lattice constant (+1.9%), with a cutoff of 420 eV. Its points began at PBEsol's, and it had no search of its own for other sites or paths.", "search": "The learned potential PET-MAD-S v1.6.0 and then PET-OMAD-S v1.0.0, corrected to this case's 18 PBEsol points, proposed the structures. From 9 unlike places it found 3 sites and traced 4 paths between sites, and 5 exchanges with one surface atom, of which DFT followed the lowest if it came within about 0.6 eV of the hops. Every energy here is DFT's, but which sites a saddle joins, and the stability of each point in other directions, rest on that corrected potential. An exchange that DFT didn't follow can still end far below the adatom's lowest site.", "left_out": "The energies have no zero-point or thermal part, and no spin–orbit coupling. The cell is neutral, and the surface has no defects but those named."}, "known_errors": ["No measurement on a strained, capped, alloyed or partly covered metal was compared. Against 87 measured barriers on flat faces, mostly of metals, r²SCAN+rVV10's median error is 26% (0.08 eV), more often too high than too low, which misses our mark of 20%. Between cases that share an adatom or a substrate and differ by over 0.1 eV, it has the right order in 169 of 186 pairs, with a mean error of 47% of the mean difference. The measurements have errors too, and those of different laboratories sometimes differ severalfold. On the 67 that all three have, the median errors are 25% in r²SCAN+rVV10, 26% in PBEsol and 19% in RPBE.", "Against 26 measured adsorption energies of metal atoms, nearly all on metals, r²SCAN+rVV10's median error is 26% (0.53 eV; always guessing the measured median gives 15%), and it binds too strongly in 21. That misses our mark of 10%.", "A harder search from other starts, begun on another potential, was made for 24 random cases of this sort. It changed none of 31 barriers by over 0.03 eV, and 2 more had a value in only one of the searches. Rearranged structures are only met by chance, and it met one over 0.1 eV below the usual search's lowest in 1 of those cases. In one its lowest site was 1.6 eV (20%) higher.", "In 15 random cases on flat metals, two more layers with a finer k-mesh and more vacuum changed barriers by a mean of 0.01 eV (2% of their mean size) and at most 0.03 eV, and adsorption energies by a mean of 0.04 eV (1% or less of their mean size) and at most 0.14 eV. In 1 case the larger cell gave no barrier. In one more the two cells' lowest sites were unlike structures, 2.8 eV apart.", "In 11 random cases on flat metals, a wider cell changed barriers by a mean of 0.01 eV (3% of their mean size) and at most 0.07 eV, and adsorption energies by a mean of 0.04 eV (1% of their mean size) and at most 0.11 eV. In one more the two cells' lowest sites were unlike structures, 1.1 eV apart."], "meanings": "An adsorption energy is from the clean slab and the free atom, and is negative where the atom binds. A barrier for hopping is the highest saddle on the lowest route that was found from the adatom's lowest site to a copy of it, less that site's energy. A structure counts as rearranged, and not as a site, if an atom of the slab has left its place, or if the adatom lies over 2 Å below where it would touch the slab from above (by covalent radii).", "doubts": ["Some of these results are doubtful; see the notes after them."], "energies_eV": {"barrier for hopping, in the easiest direction": {"PBEsol": 0.419, "r²SCAN+rVV10": 0.401, "RPBE": 0.279}, "adsorption energy": {"PBEsol": -5.451, "r²SCAN+rVV10": -4.673, "RPBE": -4.126}}, "agreement_between_methods": ["The barrier for hopping spans 0.140 eV among these 3 methods, or 38% of their mean size.", "The adsorption energy spans 1.325 eV among these 3 methods, or 28% of their mean size.", "They agree on the sign of each energy that more than one of them gives."], "rates_per_second": {"about": "At 25, 100, 250 and 400 °C, for crossing one copy of that saddle from the site that its barrier counts from, by transition-state theory with no tunnelling or recrossing. Every method takes PBEsol's prefactors, which treat the adatom alone, on a held slab, as a quantum harmonic oscillator. The prefactors haven't been checked against measurements, and an error of 0.1 eV in a barrier changes a rate 49-fold at 25 °C and 5.6-fold at 400 °C.", "hopping, in the easiest direction": {"prefactor": "2.0e12, 2.0e12, 2.0e12, 2.0e12 (from vibrations of 2.5, 2.5 and 6.0 THz at the site, and 3.2 and 6.0 THz across the saddle)", "PBEsol": "1.6e5, 4.4e6, 1.8e8, 1.4e9", "r²SCAN+rVV10": "3.3e5, 7.6e6, 2.7e8, 2.0e9", "RPBE": "3.8e7, 3.4e8, 4.1e9, 1.6e10", "fastest_over_slowest": "2.3e2, 78, 22, 11"}}, "routes_in_PBEsol": {"barrier for hopping, in the easiest direction": "Routes of this height span the whole plane. On the corrected potential one of them has 3 moves, of 1.1, 3.4 and 1.1 Å, and advances by (2.7, 4.6) Å."}, "sites_and_saddles_in_PBEsol": {"lowest site": {"place": "an fcc hollow (above no atom of the second layer)", "nearest_neighbours_A": "3 Rh at 2.49", "height_over_the_clean_slab's_outermost_atom_A": 1.74, "most_displaced_atom_of_the_slab": "Rh, by 0.04 Å", "adatom's_Bader_charge_e": -0.21, "adatom's_Hirshfeld_moment_muB": 0.0, "change_in_the_work_function_eV": -0.27, "atoms_around_the_adatom_A": "Rh 0.00 0.00 0.00; Rh 1.36 -0.79 -1.93; Rh 0.00 1.57 -1.93; Rh -1.36 -0.79 -1.93; Zr 2.67 1.54 -1.71; Zr 0.00 -3.08 -1.71; Zr -2.67 1.54 -1.71"}, "saddle of the hop": {"energy_over_the_lowest_site_eV": 0.419, "place": "0.2 Å from a bridge", "nearest_neighbours_A": "1 Zr at 2.38, 1 Rh at 2.42", "height_over_the_clean_slab's_outermost_atom_A": 1.8, "most_displaced_atom_of_the_slab": "Zr, by 0.14 Å", "adatom's_Bader_charge_e": -0.32, "adatom's_Hirshfeld_moment_muB": 0.0, "change_in_the_work_function_eV": -0.2, "adatom's_rough_share_of_the_motion_along_the_path": 0.97, "atoms_around_the_adatom_A": "Rh 0.00 0.00 0.00; Zr -0.84 -1.42 -1.72; Rh 0.59 1.04 -2.10; Rh 1.84 -1.28 -1.96; Rh -2.09 0.96 -1.96; Rh 3.22 1.00 -2.02; Rh -0.79 3.35 -2.03"}, "other site 1": {"energy_over_the_lowest_site_eV": 0.004, "place": "an hcp hollow (above an atom of the second layer)", "nearest_neighbours_A": "3 Rh at 2.49", "height_over_the_clean_slab's_outermost_atom_A": 1.74, "most_displaced_atom_of_the_slab": "Rh, by 0.04 Å", "adatom's_Bader_charge_e": -0.22, "adatom's_Hirshfeld_moment_muB": 0.0, "change_in_the_work_function_eV": -0.32, "atoms_around_the_adatom_A": "Rh 0.00 0.00 0.00; Rh 1.35 0.78 -1.95; Rh -1.35 0.78 -1.95; Rh 0.00 -1.56 -1.95; Zr 0.00 3.08 -1.70; Zr 2.66 -1.54 -1.70; Zr -2.67 -1.54 -1.70; Rh 0.00 0.00 -4.14"}, "other site 2": {"energy_over_the_lowest_site_eV": 0.154, "place": "0.3 Å from a bridge", "nearest_neighbours_A": "2 Rh at 2.45, 1 Zr at 2.54", "height_over_the_clean_slab's_outermost_atom_A": 1.74, "most_displaced_atom_of_the_slab": "Zr, by 0.16 Å", "adatom's_Bader_charge_e": -0.32, "adatom's_Hirshfeld_moment_muB": 0.0, "change_in_the_work_function_eV": -0.23, "atoms_around_the_adatom_A": "Rh 0.00 0.00 0.00; Rh 0.38 -1.40 -1.98; Rh -1.02 1.03 -1.98; Zr 1.72 0.99 -1.58; Rh -2.32 -1.34 -1.93; Rh 3.03 -1.34 -1.97; Rh 0.35 3.29 -1.97; Zr -0.98 -3.66 -1.74; Rh 0.38 0.22 -4.14; Zr -3.66 0.98 -1.74"}}, "clean_surface": {"work_function_eV": {"PBEsol": 4.69, "r²SCAN+rVV10": 4.7, "RPBE": 4.43}, "top_layer's_d_band_centre_from_the_Fermi_level_eV": {"PBEsol": {"Rh": -1.83, "Zr": 0.99}}, "largest_Hirshfeld_moment_of_an_atom_muB": {"PBEsol": 0.0, "r²SCAN+rVV10": 0.5, "RPBE": 0.0}}, "free_atom": {"moment_muB": {"PBEsol": 3.0, "r²SCAN+rVV10": 3.0, "RPBE": 3.0}}, "notes_on_the_results": {"doubts": ["For the lowest site, saddle of the hop, other site 2 and clean slab, the program warned in r²SCAN+rVV10 that it couldn't confirm the electronic state as the lowest.", "The clean slab is magnetic in r²SCAN+rVV10 (up to 0.50 μB on an atom), but not in PBEsol and RPBE. That magnetism may be an error of the functional, which its values then carry."]}, "run_times": ["r²SCAN+rVV10 relaxation of a bulk metal in the DFT code (1 atoms): 9 s on 8 vCPUs (AMD EPYC).", "r²SCAN+rVV10 relaxation of a clean slab (64 atoms): 2,040 s on 16 vCPUs (AMD EPYC).", "PBEsol relaxation of a bulk metal in the DFT code (1 atoms): 8 s on 8 vCPUs (AMD EPYC).", "PBEsol relaxation of a clean slab, 2 runs (64 atoms): 54 to 201 s each on 16 vCPUs (AMD EPYC, Intel Xeon).", "search for sites and paths on the learned potential PET-MAD-S v1.6.0 (65 atoms): 456 s on 8 vCPUs (AMD EPYC).", "PBEsol single points that steer the search in the DFT code, 5 runs (65 atoms): 106 to 276 s each on 16 vCPUs (AMD EPYC, Intel Xeon).", "search for sites and paths on the learned potential PET-OMAD-S v1.0.0, corrected to the DFT points so far, 3 runs (65 atoms): 195 to 375 s each on 8 vCPUs (AMD EPYC, Intel Xeon).", "PBEsol points that settle a minimum, and its search for lower states, in the DFT code, 3 runs (65 atoms): 200 to 536 s each on 16 vCPUs (AMD EPYC, Intel Xeon).", "PBEsol points that settle a saddle, and its search for lower states, in the DFT code (65 atoms): 488 s on 16 vCPUs (Intel Xeon).", "PBEsol single point of a clean slab, with the search for lower states, in the DFT code (64 atoms): 262 s on 16 vCPUs (Intel Xeon).", "PBEsol states of a free atom in the DFT code (1 atoms): 15 s on 8 vCPUs (AMD EPYC).", "PBEsol single points for the adatom's vibrations in the DFT code, 2 runs (65 atoms): 110 to 121 s each on 16 vCPUs (AMD EPYC).", "r²SCAN+rVV10 single point of a clean slab, with the search for lower states, in the DFT code (64 atoms): 2,832 s on 16 vCPUs (Intel Xeon).", "r²SCAN+rVV10 states of a free atom in the DFT code (1 atoms): 35 s on 8 vCPUs (AMD EPYC).", "r²SCAN+rVV10 points that settle a minimum, and its search for lower states, in the DFT code, 3 runs (65 atoms): 995 to 3,381 s each on 16 vCPUs (AMD EPYC, Intel Xeon).", "r²SCAN+rVV10 points that settle a saddle, and its search for lower states, in the DFT code (65 atoms): 2,449 s on 16 vCPUs (AMD EPYC).", "RPBE relaxation of a bulk metal in the DFT code (1 atoms): 8 s on 8 vCPUs (AMD EPYC).", "RPBE relaxation of a clean slab, 2 runs (64 atoms): 218 to 421 s each on 16 vCPUs (Intel Xeon).", "RPBE single point of a clean slab, with the search for lower states, in the DFT code (64 atoms): 362 s on 16 vCPUs (Intel Xeon).", "RPBE states of a free atom in the DFT code (1 atoms): 13 s on 8 vCPUs (AMD EPYC).", "RPBE points that settle a minimum, and its search for lower states, in the DFT code, 3 runs (65 atoms): 632 to 1,160 s each on 16 vCPUs (Intel Xeon).", "RPBE points that settle a saddle, and its search for lower states, in the DFT code (65 atoms): 452 s on 16 vCPUs (AMD EPYC)."]}